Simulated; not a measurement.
{"formula": "TlCuZrSe2S", "space_group": "Cmcm", "property": "relaxed structure and formation energy", "method": {"name": "r²SCAN", "program": "our DFT code", "known_error": "On compounds other than oxides and halides in our tests, it missed measured formation enthalpies by 0.06 eV per atom and volumes by 1.6% on average. Its competing phases and elements may have used any of our builds. Put on one zero, their energies agreed within 0.13 meV per atom in nine of ten, but about one magnetic run in fifty ended in another state."}, "notes": ["A learned potential took the relaxation's first steps, and DFT finished it. No distortion of lower symmetry was looked for, except any that an order of spins or orbitals brings, so the crystal may be unstable against one.", "The values with spin–orbit coupling rest on a further run, with no atom moved. All the others leave it out. In our tests on six compounds, our DFT code and VASP differed by 0.01 eV per atom on average in the coupling's effect on the formation energy.", "The hull is built from a list of measured and predicted phases of these elements, in the same method. Most of those were relaxed by a learned potential and then loosely by DFT, which in a few left the potential's cell as it was.", "In our tests the cohesive energies of 22 transition metals missed by 0.4 eV per atom on average, and a compound carries its elements' errors in proportion.", "Without spin–orbit coupling, which lowers free atoms of Tl, Pb, Bi and Po, the cohesive energy is too high.", "Our list of phases has no other structure of this formula, so none was compared.", "r²SCAN puts Cu's and Ag's filled d levels too high, so such a compound's gap is typically 0.6 to 1.1 eV too narrow, and can close."], "caution": "Some of these results are doubtful; see the notes after them.", "values": {"formation_energy_eV_per_atom": -1.089, "energy_above_hull_meV_per_atom": 0, "cohesive_energy_eV_per_atom": 4.37, "band_gap_eV": 0.67, "gap_is_direct": true, "least_direct_gap_eV": 0.67, "density_g_per_cm3": 6.6, "volume_Å3_per_atom": 23.03, "magnetic_order": "none", "formation_energy_with_spin_orbit_eV_per_atom": -1.062, "band_gap_with_spin_orbit_eV": 0.65, "least_direct_gap_with_spin_orbit_eV": 0.65, "dimensions_of_bonding": 3, "is_polar": false, "nearest_neighbours_Å": {"Cu–S": 2.32, "Cu–Se": 2.41, "Zr–S": 2.61, "Tl–S": 3.26}, "neighbours": {"Tl": "2 S at 3.26 Å and 6 Se (2 at 3.37 and 4 at 3.38 Å)", "Cu": "2 S at 2.32 Å, 2 Se at 2.41 Å and 4 Zr at 3.17 Å [CuS₂Se₂ tetrahedron]", "Zr": "2 S at 2.61 Å, 4 Se at 2.72 Å and 4 Cu at 3.17 Å [ZrS₂Se₄ octahedron]", "Se": "1 Cu at 2.41 Å, 2 Zr at 2.72 Å and 3 Tl (1 at 3.37 and 2 at 3.38 Å)", "S": "2 Cu at 2.32 Å (111° apart), 2 Zr at 2.61 Å and 2 Tl at 3.26 Å"}, "shortest_distances_of_other_pairs_Å": {"Tl–Tl": 3.83, "Cu–Cu": 3.83, "Zr–Zr": 3.83, "Tl–Cu": 3.83}, "lowest_mixture_of_other_formulas": [{"formula": "TlCuZrSe3", "space_group": "Cmcm", "share_of_atoms": 0.667, "formation_energy_eV_per_atom": -1.031, "structure_is_from": "the Materials Project"}, {"formula": "TlCuZrS3", "space_group": "Cmcm", "share_of_atoms": 0.333, "formation_energy_eV_per_atom": -1.181, "structure_is_from": "the Materials Project"}], "energy_above_that_mixture_meV_per_atom": -8}, "structure": {"cell": {"a": 3.831, "b": 14.535, "c": 9.926}, "sites": [["Tl", "4c", 0, 0.2625, 0.25], ["Cu", "4c", 0, 0.5342, 0.25], ["Zr", "4a", 0, 0, 0], ["Se", "8f", 0, 0.372, 0.5496], ["S", "4c", 0, 0.9439, 0.25]], "relaxed_in": "r²SCAN", "before_relaxation": {"source": "a calculated one from the Open Quantum Materials Database", "space_group": "Cmcm", "cell": {"a": 3.853, "b": 14.638, "c": 9.93}, "sites": [["Tl", "4c", 0, 0.2586, 0.25], ["Cu", "4c", 0, 0.5322, 0.25], ["Zr", "4a", 0, 0, 0], ["Se", "8f", 0, 0.3713, 0.5495], ["S", "4c", 0, 0.9418, 0.25]]}}, "notes_on_the_results": {"notes": ["With a gap as narrow as this crystal's, r²SCAN can put the wrong valley lowest, as it does in Ge.", "Through its 6 Se and 2 S, Tl shares faces with 2 Tl, edges with 4 Tl, 3 Cu and 6 Zr, and corners with 4 Cu and 4 Zr. Through its 2 Se and 2 S, Cu shares edges with 3 Tl and 4 Zr, and corners with 4 Tl and 2 Cu (Cu–S–Cu 111°). Through its 4 Se and 2 S, Zr shares edges with 6 Tl, 4 Cu and 2 Zr, and corners with 4 Tl and 2 Zr (Zr–S–Zr 144°).", "The formation energy is relative to hcp Tl, fcc Cu, ω-Zr (lower in r²SCAN than its usual form), trigonal Se and orthorhombic S₈.", "No moments survive from a start with parallel spins.", "The band gap is direct, at Γ."]}, "run_times": {"relaxation_and_ground_state": ["The learned potential PET-MAD, first guess at the structure, which DFT may not use (12 atoms): 12 s on 4 vCPUs (Intel Xeon).", "Our DFT code, r²SCAN single point, 3 runs (12 atoms): from 11 s (40 k-points) to 26 s (192 k-points) on 4 vCPUs (Intel Xeon), summing to 61 s.", "Our DFT code, r²SCAN relaxation, 2 runs (12 atoms): 5 s (144 k-points, 2 steps) and 14 s (80 k-points, 7 steps) on 16 vCPUs.", "Our DFT code, r²SCAN single point with band energies (12 atoms, 96 k-points, bands at 99 k-points): 14 s on 16 vCPUs (Intel Xeon).", "Our DFT code, r²SCAN single point with band energies (12 atoms, 96 k-points, bands at 4 k-points): 16 s on 4 vCPUs (Intel Xeon).", "Our DFT code, r²SCAN+SOC single point with band energies (12 atoms, 40 k-points, bands at 10 k-points): 17 s on 16 vCPUs (Intel Xeon).", "Together these used 19 vCPU-minutes."]}}